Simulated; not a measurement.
{"formula": "Te17Se12", "space_group": "P1", "property": "spin–orbit splittings at the band edges", "method": {"name": "r²SCAN with spin–orbit coupling", "program": "dft", "known_error": "In our tests on 11 semiconductors with no atom heavier than tellurium, r²SCAN's split-off energies were typically 5% under the measured ones (in Carrier and Wei, arXiv:cond-mat/0403409), while its gaps are usually too narrow, and its spin splittings have had only one test against measurement (Sakano et al., arXiv:1205.3005)."}, "notes": ["The bands, and so the gap, were made self-consistent with spin–orbit coupling, with no atom moved.", "Coordinates of k are in the reciprocal axes of the conventional cell.", "The remaining notes are on the crystal's structure and ground state.", "Without spin–orbit coupling, a narrow gap in r²SCAN+rVV10 of a compound of Sb, Te, Hg or Tl can be too wide as well as too narrow."], "caution": "The crystal's structure or ground state is in some doubt; see the notes after the results.", "structure": {"cell": {"a": 10.104, "b": 11.269, "c": 11.452, "alpha": 120.46, "beta": 97.65, "gamma": 107.41}, "sites": [["Te", "1a", 0, 0, 0], ["Te", "1a", -0.0047, 0.153, 0.4263], ["Te", "1a", 0.1257, 0.4311, 0.9734], ["Te", "1a", 0.1343, 0.7066, 0.5882], ["Te", "1a", 0.1198, 0.6983, 0.3438], ["Te", "1a", 0.2851, 1.0415, 0.3173], ["Te", "1a", 0.4146, 0.7624, 0.7158], ["Te", "1a", 0.3846, 0.4607, 0.3179], ["Te", "1a", 0.3763, 0.7765, 0.0582], ["Te", "1a", 0.4329, 0.4399, 0.0771], ["Te", "1a", 0.5309, 0.11, 0.9454], ["Te", "1a", 0.5588, 0.6309, 0.9238], ["Te", "1a", 0.5396, 1.0219, 0.6021], ["Te", "1a", 0.6796, 0.5469, 0.4618], ["Te", "1a", 0.6354, 0.2024, 0.509], ["Te", "1a", 0.7936, 0.4969, 0.7742], ["Te", "1a", 0.8077, 1.0284, 0.7023], ["Se", "1a", 0.0603, 0.3884, 0.162], ["Se", "1a", 0.0472, 0.8376, 0.0765], ["Se", "1a", 0.1651, 0.3909, 0.6632], ["Se", "1a", 0.1956, 1.0134, 0.5025], ["Se", "1a", 0.3015, 0.1434, 0.8802], ["Se", "1a", 0.3989, 0.4751, 0.6296], ["Se", "1a", 0.4883, 1.0718, 0.1423], ["Se", "1a", 0.5879, 0.7943, 0.2229], ["Se", "1a", 0.8163, 0.7974, 0.4898], ["Se", "1a", 0.7865, 1.033, 0.0893], ["Se", "1a", 0.8504, 0.424, 0.9423], ["Se", "1a", 0.897, 0.2784, 0.315]], "relaxed_in": "r²SCAN+rVV10", "starting_structure": "a calculated one from the Alexandria database"}, "values": {"r²SCAN_gap_without_the_coupling_eV": 0.68, "r²SCAN_gap_with_the_coupling_eV": 0.59, "valence_top_at": "near k = (0.19, 0.35, −0.27)", "conduction_bottom_at": "near k = (0.33, 0.25, −0.42)", "valence_spin_splitting_meV": 94, "conduction_spin_splitting_meV": 64}, "ground_state": {"method": "r²SCAN+rVV10", "program": "dft", "energy_above_hull_meV_per_atom": 124, "magnetic_order": "none"}, "notes_on_the_results": {"notes": ["Without the coupling, neither edge is a threefold level that lies clear of the other bands, so no split-off energy is given.", "Spins at the valence edge: the band's two branches lie 94 meV apart. The edge lies 0.189 Å⁻¹ from the zone-boundary point k = (0, 0.5, −0.5), where time reversal makes them meet, and 96 meV higher than the band there. That is more than the splitting, so the edge has been moved by something else, and no linear coefficient describes it. Close to that point the band's branches part by 2αk, with α of 0.59 eV Å roughly along [1 1 1], 0.11 roughly along [2 2 −3], and next to nothing at right angles to both, which doesn't count as the edge's.", "Spins at the conduction edge: the band's two branches lie 64 meV apart. The edge lies 0.195 Å⁻¹ from the zone-boundary point k = (0.5, 0, −0.5), where time reversal makes them meet, and 60 meV lower than the band there. The mean of the two branches is lower at the edge too, and without the coupling the edge already lies 0.22 Å⁻¹ from that point. So it has been moved by something besides the splitting, and no linear coefficient describes it. Close to that point the band's branches part by 2αk, with α of 0.55 eV Å roughly along [2 3 3], 0.19 roughly along [2 3 −3], and 0.11 at right angles to both, which doesn't count as the edge's.", "The remaining notes are on the crystal's structure and ground state.", "The crystal's relaxation moved far from the starting structure."]}, "run_times": {"this_property": ["r²SCAN single point (29 atoms, 12 k-points): 45 s on 4 vCPUs (Intel Xeon Platinum 8488C).", "r²SCAN single point (29 atoms, 48 k-points): 60 s on 16 vCPUs (Intel Xeon).", "r²SCAN single point with band energies (29 atoms, 3×3×3 k-mesh, bands at 125 k-points): 7 s on one H100 GPU.", "r²SCAN single point with band energies (29 atoms, 3×3×3 k-mesh, bands at 53 k-points): 70 s on 16 vCPUs (AMD EPYC).", "r²SCAN single point with band energies (29 atoms, 3×3×3 k-mesh, bands at 30 k-points): 2.0 min on 4 vCPUs (AMD EPYC 9R45).", "r²SCAN+SOC single point with band energies (29 atoms, 3×3×3 k-mesh, with a search for the band edges over many further k-points): 11 min on 16 vCPUs (AMD EPYC).", "Together these used 3.8 vCPU-hours and 7 s of an H100."]}}